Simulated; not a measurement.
{"formula": "Ag2Ga2TeSe3", "space_group": "C2", "property": "large polarons", "method": {"name": "r²SCAN+rVV10, by Fröhlich's model and Feynman's solution of it, from the band masses, the Born charges and the vibrations at Γ, with the response to a field in r²SCAN", "program": "dft", "known_error": "In our tests on six simple semiconductors and halides, the electrons' coupling lay within 20% of the value that follows from measurements in five (listed by Devreese, arXiv:cond-mat/0004497) and was half of it in CuCl (whose measured phonon we took from memory), and holes, edges of d or f bands and compounds of Pb, Bi or Po weren't tested."}, "notes": ["Spin–orbit coupling is left out. Where an edge is made of the levels of Te or Se, other than s levels, it can change that carrier's mass severalfold, and the other values change with the mass.", "Masses are in electron masses, at the polar phonons' energy from each band edge, and α is the Fröhlich coupling. The model leaves out short-range forces, which can trap a carrier whatever its α.", "The remaining notes are on the crystal's structure and ground state.", "r²SCAN+rVV10 puts Cu's and Ag's filled d levels too high, so such a compound's gap is typically 0.6 to 1.1 eV too narrow, and can close."], "caution": "Some of these results are doubtful; see the notes after them.", "structure": {"cell": {"a": 12.629, "b": 6.01, "c": 6.144, "beta": 117.71}, "sites": [["Ag", "4c", 0.1343, 0, 0.8754], ["Ga", "4c", 0.1276, 0.4748, 0.3867], ["Te", "2a", 0, 0.7146, 0], ["Se", "2b", 0, 0.2561, 0.5], ["Se", "4c", 0.251, 0.2306, 0.286]], "relaxed_in": "r²SCAN+rVV10", "starting_structure": "a calculated one from the Materials Project"}, "values": {"electron_frohlich_coupling": 0.216, "electron_polaron_binding_meV": 5.3, "electron_polaron_mass_m_e": 0.099, "hole_frohlich_coupling": 0.419, "hole_polaron_binding_meV": 10, "hole_polaron_mass_m_e": 0.34, "mean_longitudinal_polar_phonon_meV": 25}, "ground_state": {"method": "r²SCAN+rVV10", "program": "dft", "energy_above_hull_meV_per_atom": 12, "magnetic_order": "none"}, "notes_on_the_results": {"notes": ["ε∞ is 8.30 and ε₀ is 10.9, and 1/ε∞ − 1/ε₀, as a mean over directions, is 0.0291. The longitudinal polar modes that screen most lie between 16 and 32 meV.", "Electrons, at Γ: the conductivity mass is 0.096, and α uses ⟨√m⟩² = 0.094. Summed over the polar modes, α is 0.22, and with a mean phonon of 25 meV the length √(ħ/2mω) is 40.7 Å. The polaron is bound by 5.3 meV, and its mass is 0.099.", "Holes, at Γ: the conductivity mass is 0.31, and α uses ⟨√m⟩² = 0.35. Summed over the polar modes, α is 0.42, and with a mean phonon of 24 meV the length √(ħ/2mω) is 21.2 Å. The polaron is bound by 10.3 meV, and its mass is 0.34. With the band's anisotropy, the coupling adds to the polaron's mass, to first order, as α = 0.57 would in a round band. By direction and band, the masses run from about 0.093 to 0.81 or more, so one mass stands for them only roughly.", "Each band within 0.12 eV of an edge is calculated out to 0.4 Å⁻¹ from it, and interpolated smoothly between the calculated directions. The conductivity mass is from the carriers' mean squared speed in those bands, by Boltzmann's weights. Their kT is set to two fifths of the phonons' energy, so that a parabolic band's current would be carried at that energy.", "For the coupling and the range of masses, a band is taken as a parabola in each direction, which understates α and the polaron's mass where it flattens further out. Where it doesn't reach the phonons' energy, the parabola is fitted where it comes nearest to that, and is rough. In the coupling, a split-off band counts by its Boltzmann factor at 300 K, or is left out if it's over 0.04 eV away and flat in some direction. A polaron's mass is the conductivity mass times the factor that Feynman's whole solution gives for the ellipsoid that best fits its band.", "The lowest vibration at Γ, at 19 cm⁻¹, is too near zero to tell whether the crystal would distort.", "With so narrow a calculated gap, ε∞ and a light band's mass can be far off, and the polarons' values with them."]}, "run_times": {"this_property": ["r²SCAN+rVV10 finite-difference Γ-point phonons with their ground state (8 atoms, 120 k-points): 12 min on 4 vCPUs (Intel Xeon Platinum 8259CL).", "r²SCAN DFPT permittivity and Born charges with their ground state (8 atoms, 120 k-points, 7×7×7 k-mesh for the density and further k-points of its own for the field's response): 8.1 min on 4 vCPUs (AMD EPYC).", "r²SCAN+rVV10 single point with band energies (8 atoms, 120 k-points, bands at 105 k-points): 13 s on 16 vCPUs (AMD EPYC).", "Together these used 85 vCPU-minutes."]}}